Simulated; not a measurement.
{"formula": "RbCaCuCl4", "space_group": "P2_1/m", "property": "spin–orbit splittings at the band edges", "method": {"name": "r²SCAN with spin–orbit coupling", "program": "dft", "known_error": "In our tests on 11 semiconductors with no atom heavier than tellurium, r²SCAN's split-off energies were typically 5% under the measured ones (in Carrier and Wei, arXiv:cond-mat/0403409), while its gaps are usually too narrow, and its spin splittings have had only one test against measurement (Sakano et al., arXiv:1205.3005)."}, "notes": ["The bands, and so the gap, were made self-consistent with spin–orbit coupling, with no atom moved.", "The crystal has an inversion, which with time reversal keeps every level twofold, so no band's spins are split.", "Coordinates of k are in the reciprocal axes of the conventional cell.", "The remaining notes are on the crystal's structure and ground state.", "r²SCAN binds monovalent Cu in halides too weakly against divalent Cu and the metal, by 0.3 to 0.5 eV for each Cu atom in our tests against measurement. So it makes the real CuCl, CuBr and CuI unstable, and halides with less Cu too stable.", "r²SCAN+rVV10 puts Cu's and Ag's filled d levels too high, so such a compound's gap is typically 1 to 2 eV too narrow, and can close."], "values": {"r²SCAN_gap_without_the_coupling_eV": 3.2, "r²SCAN_gap_with_the_coupling_eV": 3.18, "valence_top_at": "near k = (0.5, 0, −0.04)", "conduction_bottom_at": "Γ", "valence_spin_splitting_meV": 0, "valence_spin_splitting_coefficient_α_eV_Å": 0, "conduction_spin_splitting_meV": 0, "conduction_spin_splitting_coefficient_α_eV_Å": 0}, "structure": {"cell": {"a": 6.328, "b": 6.775, "c": 8.807, "beta": 110.3}, "sites": [["Rb", "2e", 0.2328, 0.25, 0.0537], ["Ca", "2e", 0.2266, 0.25, 0.5546], ["Cu", "2e", 0.7749, 0.25, 0.677], ["Cl", "2e", 0.5431, 0.25, 0.4143], ["Cl", "2e", 0.5882, 0.25, 0.8532], ["Cl", "4f", 0.0282, 0.5087, 0.7095]], "relaxed_in": "r²SCAN+rVV10", "starting_structure": "a calculated one from the Alexandria database"}, "ground_state": {"method": "r²SCAN+rVV10", "program": "dft", "energy_above_hull_meV_per_atom": 38, "magnetic_order": "none"}, "notes_on_the_results": {"notes": ["Without the coupling, neither edge is a threefold level that lies clear of the other bands, so no split-off energy is given."]}, "run_times": {"this_property": ["r²SCAN single point (14 atoms, 24 k-points): 12 s on 4 vCPUs (Intel Xeon).", "r²SCAN single point (14 atoms, 120 k-points): 11 s on 16 vCPUs (Intel Xeon).", "r²SCAN single point with band energies (14 atoms, 24 k-points, bands at 87 k-points): 17 s on 16 vCPUs (Intel Xeon).", "r²SCAN single point with band energies (14 atoms, 24 k-points, bands at 27 k-points): 23 s on 4 vCPUs (Intel Xeon).", "r²SCAN+SOC single point with band energies (14 atoms, 24 k-points, with a search for the band edges over many further k-points): 18 s on 16 vCPUs (Intel Xeon).", "Together these used 15 vCPU-minutes."]}}